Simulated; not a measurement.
{"formula": "V5Cr6Al", "space_group": "Immm", "property": "orbital make-up of the electronic states", "method": {"name": "r²SCAN, with Löwdin's projections of the states", "program": "our DFT code", "known_error": "In our tests on 61 crystals, our DFT code and VASP agreed within 0.05 eV on a centre and 1 point on a share nine times in ten, but another choice of orbitals often changes a share by 10 to 60% of itself, and typically moves a centre by 0.1 eV, or by 0.3 for an early metal's d and 0.7 for a metal's p."}, "notes": ["Our DFT code projects the states on free atoms' orbitals, made orthogonal by Löwdin's method, and our own script averages over energy, so counts and shares are approximate.", "A shell's centre is the mean energy of the middle 80% of its filled states, over all its element's atoms, and its marks are the means around their 10% and 90% points. Its count includes its share of the bonds, so a formally empty shell has one too.", "Energies are from the Fermi level, and states are counted down to −17 eV. A shell may have gaps between its marks, so its centre is a mean and needn't be a level. Weight in a distant band can pull a mark far out, and the centre too.", "Densities of states are of both spins, and are converged to about 5%, except beside narrow peaks and in dips. Those at the Fermi level are averaged over about 0.1 eV, so beside a steep edge they take in its tail.", "The rest of the states lies in shells that aren't named, such as most elements' outer s, or in no orbital, as between the atoms. Most metals' empty p shells aren't projected on, so their neighbours' counts and shares take in part of that weight.", "The remaining notes are on the crystal's structure and ground state.", "r²SCAN puts the magnetic metals Cr, Fe and Co too low in energy beside many of their compounds, so one that has been made can seem unstable, most of all where that element is among its competing phases.", "r²SCAN can give a metal moments that are too large, or that the real one lacks, and can choose the wrong order."], "values": {"filled_shells": {"V 3d": {"electrons_per_atom": 3.9, "centre_eV": -1.52, "lower_mark_eV": -3.1, "upper_mark_eV": -0.4}, "Cr 3d": {"electrons_per_atom": 5.2, "centre_eV": -1.67, "lower_mark_eV": -3.2, "upper_mark_eV": -0.5}, "Al 3p": {"electrons_per_atom": 2.6, "centre_eV": -2.8, "lower_mark_eV": -5.0, "upper_mark_eV": -0.6}}, "states_at_the_fermi_level_per_eV_per_atom": 0.74, "mean_states_per_eV_per_atom_in_ranges_from_the_fermi_level": {"−1.5 to 0 eV": 1.58, "−0.3 to 0 eV": 0.9, "0 to 0.3 eV": 0.75, "0 to 1.5 eV": 0.43}, "shares_at_the_fermi_level_percent": {"V 3d": 51, "Cr 3d": 31, "Al 3p": 3, "the rest": 15}, "states_at_the_fermi_level_per_eV_per_atom_of_its_element": {"V 3d": 0.91, "Cr 3d": 0.46, "Al 3p": 0.29}}, "structure": {"cell": {"a": 4.245, "b": 5.955, "c": 12.539}, "sites": [["V", "2a", 0, 0, 0], ["V", "4i", 0, 0, 0.3356], ["V", "4j", 0.5, 0, 0.1668], ["Cr", "4h", 0, 0.261, 0.5], ["Cr", "8l", 0, 0.2434, 0.1711], ["Al", "2d", 0.5, 0, 0.5]], "relaxed_in": "r²SCAN", "starting_structure": "a calculated one from the Alexandria database"}, "ground_state": {"method": "r²SCAN", "program": "our DFT code", "energy_above_hull_meV_per_atom": 76, "magnetic_order": "ferrimagnetic"}, "notes_on_the_results": {"notes": ["Within 1.5 eV of the Fermi level the density of states, per eV and atom and averaged over about 0.1 eV, is highest (2.11) at −0.95 eV. It stays above half of that from −2.93 to −0.23 eV, which reaches beyond those 1.5 eV. Within 1.5 eV of the Fermi level it is lowest (0.11) at +0.90 eV."]}, "run_times": {"this_property": ["Our DFT code, r²SCAN single point with density of states (12 atoms, 9×9×9 k-mesh, 16×16×16 k-mesh for the density of states, spin-polarised): 1.9 min on 16 vCPUs (AMD EPYC)."]}}